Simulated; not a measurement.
{"formula": "Ti3Sn", "space_group": "Pmmn", "property": "magnetocrystalline anisotropy and orbital moments", "method": {"name": "r²SCAN with spin–orbit coupling, in the projected form, by second variation, summed by tetrahedra, without the spins' canting", "program": "dft", "known_error": "On 20 ferromagnetic metals in our tests, given their measured structures and orders, it had the measured easy direction for 16 and the anisotropy constant within a factor of two for 10, but another order can reverse its sign. r²SCAN has no unique form for spins that can tilt. On 60 random magnets with small cells, in the DFT code but with smearing, older PAW data and coarser k-meshes, the spin–orbit part in its multicollinear form, which we trust less, differed from the projected form's by a median of 21%, and had the other sign for 6."}, "notes": ["The anisotropy is for 0 K, and includes the dipolar energy. We haven't tested the orbital moments against measurements.", "The remaining notes are on the crystal's structure and ground state.", "r²SCAN can give a metal moments that are too large, or that the real one lacks, and can choose the wrong order."], "caution": "The crystal's structure or ground state is in some doubt; see the notes after the results.", "structure": {"origin_choice": 2, "cell": {"a": 4.759, "b": 5.755, "c": 5.279}, "sites": [["Ti", "2a", 0.25, 0.25, 0.1505], ["Ti", "4e", 0.25, 0.0019, 0.6452], ["Sn", "2b", 0.25, 0.75, 0.1592]], "relaxed_in": "r²SCAN", "starting_structure": "a calculated one from the Open Quantum Materials Database"}, "values": {"anisotropy_constant_MJ_per_m3": 0.018, "anisotropy_energy_meV_per_magnetic_atom": 0.0027, "easy_axis": "c", "hard_axis": "a", "direction_is_clear_of_the_k_point_error": false, "orbital_moments_μB": {"spins along c": {"Ti1": -0.018, "Ti2": -0.013}, "spins along b": {"Ti1": -0.021, "Ti2": -0.007}}}, "ground_state": {"method": "r²SCAN", "program": "dft", "energy_above_hull_meV_per_atom": 24, "magnetic_order": "antiferromagnetic"}, "notes_on_the_results": {"notes": ["In the calculated order, spins are opposed in all of the Ti2–Ti2 pairs at 2.83 Å and in none at 2.86 Å. An element's sites are numbered as they come in the structure. The real crystal's pattern can be another.", "Spin–orbit coupling is added to the collinear state by second variation. In r²SCAN the spin moments within atomic spheres are Ti1 ±0.91, Ti2 ±0.54 μB.", "The easiest direction comes out as c. Spins along b cost 0.0027 meV per magnetic atom more, and along a, the hardest, 0.0083. The barrier between the first two is K = 0.0183 MJ/m³, to within about 0.0396 from the k-points and how they are summed. K is too near its error, so which direction is easier isn't settled.", "In meV per magnetic atom, the energy along b less that along c is made of +0.0091 from spin–orbit coupling in second variation with smearing, −0.0007 from removing the smearing and −0.0057 from the dipolar fields between the atoms (without a sample's shape). Half the change in each element's spin–orbit energy is Ti +0.0066, Sn +0.0025. That splits what two elements cause together equally between them, and would add up to the first part if second order were exact.", "Orbital moments are means over a site's atoms, projected on orthogonalised (Löwdin) atomic orbitals, in second variation, and positive where parallel to the atom's spin.", "The dipolar part is summed over the spin density of the run without spin–orbit coupling. It leaves out each atom's field on itself, taking an atom to be all the points that lie nearest to it. With touching spheres as the atoms, it would be −0.0061 meV per magnetic atom, in place of −0.0057.", "In its projected form, r²SCAN sees the spin density only along the direction that is being tested, so a tilt of the spins away from that direction has no exchange field. Symmetry lets the spins cant when they lie along some of these directions. The projected form leaves out the energy of that canting, which can exceed the whole anisotropy, and reverse its sign.", "The finest k-mesh has 2,048 points. The directions' energies are summed on it by tetrahedra, which have no smearing but converge more slowly with the k-mesh. The density, the spin and orbital moments and the elements' shares have a Gaussian smearing of 0.1 eV. The PAW data and the cutoff, of 396 eV, are the defaults of the DFT code.", "The remaining notes are on the crystal's structure and ground state.", "The crystal lies 24 meV per atom above another structure of this formula, one built by analogy in space group Pm-3n.", "Another structure of this formula, one from the Materials Project in space group Cmcm, lies 11 meV per atom below the crystal."]}, "run_times": {"this_property": ["r²SCAN single point (8 atoms, 256 k-points, spin-polarised): 33 s on 4 vCPUs (Intel Xeon).", "NumPy and SciPy, dipolar sum over the spin density: 3 s on 4 vCPUs (Intel Xeon).", "r²SCAN single point with force-theorem magnetic anisotropy, continued from the converged state (8 atoms, 256 k-points, 2,048-point k-mesh for the non-self-consistent bands, spin-polarised): 6.3 min on 4 vCPUs (Intel Xeon).", "Together these used 28 vCPU-minutes."]}}